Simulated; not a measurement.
{"formula": "HgVF6", "space_group": "R-3", "property": "band gap and magnetic moments under pressure", "method": {"name": "r²SCAN, from cells of slightly less and more volume with the shape and atoms relaxed, at 0 K", "program": "dft", "known_error": "In our tests of r²SCAN on nine mostly stiff crystals without moments, the gap's dE/d ln V was on average 1.0 eV from the measured one and its dE/dP 7 meV per GPa, though a soft crystal's error per GPa can be many times that, and those tests say nothing of a magnet's slopes."}, "notes": ["The slopes leave out spin–orbit coupling, which can change them.", "The remaining notes are on the crystal's structure and ground state.", "r²SCAN can choose the wrong magnetic order, or give one to a crystal that really has none."], "caution": "Some of these results are doubtful; see the notes after them.", "structure": {"cell": {"a": 5.153, "c": 14.596}, "sites": [["Hg", "3a", 0, 0, 0], ["V", "3b", 0, 0, 0.5], ["F", "18f", -0.0098, 0.2862, 0.5739]], "relaxed_in": "r²SCAN", "starting_structure": "a calculated one, made by putting other elements into a structure from the Materials Project or the Crystallography Open Database and relaxing it with the learned potential PET-OMat"}, "values": {"gap_slope_with_pressure_meV_per_GPa": -20.8, "gap_slope_with_log_volume_eV": 0.45, "least_direct_gap_slope_with_log_volume_eV": 0.26, "log_moment_slope_with_log_volume": 0.05, "hydrostatic_bulk_modulus_GPa": 21.5}, "ground_state": {"method": "r²SCAN", "program": "dft", "energy_above_hull_meV_per_atom": 2, "band_gap_eV": 0.82, "band_gap_with_spin_orbit_eV": 0.83, "magnetic_order": "antiferromagnetic", "kind_of_order_is_decided_in_this_method": false}, "notes_on_the_results": {"notes": ["With 2% less and more volume (steps of 0.02 in ln V), and the shape and atoms relaxed, in the same magnetic order, the pressure changes by +0.48 and −0.38 GPa, which is a bulk modulus of 21.5 GPa. Each 1% of volume changes a by 0.46% and c by 0.07%.", "The r²SCAN gap changes by −9 meV when squeezed and by +9 meV when stretched, so dE/d ln V is 0.45 eV and dE/dP is −20.8 meV per GPa.", "The least direct gap changes by −5 meV when squeezed and by +5 meV when stretched, so its dE/d ln V is 0.26 eV and its dE/dP is −12.1 meV per GPa.", "The integral of the spin density's size, which is 0.14 μB per atom, changes by −0.12% when squeezed and by +0.08% when stretched, so d ln m/d ln V is 0.05.", "A slope of under 1 eV in the volume is within the method's error, so even its sign is unsure.", "The remaining notes are on the crystal's structure and ground state.", "The magnetic order is undecided, since the lowest states are too close to rank with confidence.", "A distortion to a lower symmetry strains the crystal by up to 3.0% and shifts atoms by up to 0.08 Å, which is averaged out in the structure that is given.", "Without a U, the gap in r²SCAN of a compound with moments on an open d shell can be several times too narrow."]}, "run_times": {"this_property": ["r²SCAN relaxation in a fixed cell, 11 runs (16 atoms, 192 k-points, spin-polarised): from 17 s (2 steps) to 73 s (6 steps) on 16 vCPUs, summing to 8.4 min.", "r²SCAN single point with band energies, 3 runs (16 atoms, 192 k-points, bands at 65 k-points, spin-polarised): 30 to 33 s each on 16 vCPUs (Intel Xeon), summing to 94 s.", "Together these used 2.7 vCPU-hours."]}}